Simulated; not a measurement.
{"formula": "C24H20N6O2", "space_group": "P-1", "property": "effective masses", "method": {"name": "r²SCAN+rVV10 without spin–orbit coupling or phonons, as the bare bands' conductivity masses, averaged over each edge's carriers at 300 K", "program": "The DFT code and BoltzTraP2 26.3.1"}, "notes": ["A carrier's mass is the harmonic mean over directions.", "The distance to the next band is the least at one k-point, among the states within 0.1 eV of the edge.", "A density-of-states mass gives the effective density of states at 300 K, and can lie under the conductivity mass where a band isn't parabolic.", "Values are capped at 50 mₑ. A heavier mass is only rough, and the interpolation's noise can make it far too light.", "Coordinates of k are in the reciprocal axes of the conventional cell."], "caution": "The crystal's structure or ground state is in some doubt; see the notes after the results.", "values": {"electron_mass_mₑ": 7.2, "electron_masses_by_direction_mₑ": {"at 3° from a": 4.2, "at 11° from [01−1]": 8.0, "at 21° from [011]": 18}, "electron_density_of_states_mass_mₑ": 5.7, "effective_density_of_conduction_states_at_300_K_per_cm3": 3.4e+20, "conduction_bottom_at": "zone-boundary point k = (0.5, −0.5, 0)", "distance_to_the_next_conduction_band_eV": 0.34, "hole_mass_mₑ": "over 50", "hole_masses_by_direction_mₑ": {"at 17° from [101]": 39, "at 18° from [011]": "over 50", "at 15° from [11−1]": "over 50"}, "hole_density_of_states_mass_mₑ": 19, "effective_density_of_valence_states_at_300_K_per_cm3": 2.1e+21, "valence_top_at": "zone-boundary point k = (0.5, 0, −0.5)", "distance_to_the_next_valence_band_eV": 1.1}, "structure": {"cell": {"a": 7.023, "b": 8.891, "c": 9.116, "alpha": 116.9, "beta": 90.93, "gamma": 109.73}, "sites": [["C", "2i", 0.0351, 0.0684, 0.3885], ["C", "2i", 0.1567, 0.968, 0.5641], ["C", "2i", 0.1556, 0.5376, 0.6998], ["C", "2i", 0.1908, 0.0382, 0.4531], ["C", "2i", 0.1784, 0.4641, 0.8014], ["C", "2i", 0.2466, 0.5787, 0.975], ["C", "2i", 0.2503, 0.3272, 0.0315], ["C", "2i", 0.2523, 0.824, 0.9254], ["C", "2i", 0.2826, 0.5104, 0.0887], ["C", "2i", 0.2824, 0.7632, 0.0359], ["C", "2i", 0.3526, 0.6246, 0.2623], ["C", "2i", 0.3596, 0.3884, 0.2948], ["H", "2i", 0.0609, 0.1192, 0.2995], ["H", "2i", 0.1074, 0.4504, 0.5646], ["H", "2i", 0.1452, 0.319, 0.742], ["H", "2i", 0.1929, 0.2259, 0.8995], ["H", "2i", 0.2545, 0.8483, 0.6645], ["H", "2i", 0.2786, 0.9672, 0.9727], ["H", "2i", 0.3414, 0.0705, 0.4199], ["H", "2i", 0.3377, 0.8619, 0.1679], ["H", "2i", 0.3797, 0.7688, 0.322], ["H", "2i", 0.3977, 0.3415, 0.3783], ["O", "2i", 0.3118, 0.939, 0.6236], ["N", "2i", 0.1921, 0.7146, 0.759], ["N", "2i", 0.2879, 0.2654, 0.1327], ["N", "2i", 0.3911, 0.565, 0.365]], "relaxed_in": "r²SCAN+rVV10", "starting_structure": "a measured one from the Crystallography Open Database"}, "ground_state": {"method": "r²SCAN+rVV10", "program": "dft", "energy_above_hull_meV_per_atom": 230, "magnetic_order": "none"}, "notes_on_the_results": {"notes": ["Holes, whose edge lies at the zone-boundary point k = (0.5, 0, −0.5): 39.2 mₑ at 17° from [101], 99 at 18° from [011] and 170 at 15° from [11−1], with a harmonic mean of 72. Their density-of-states mass, with all bands and valleys, is 19.1 mₑ. At the edge's own wavevector, the next band lies 1.25 eV lower. Among the states within 0.1 eV of the edge, that vertical distance falls to about 1.10 eV.", "The remaining notes are on the crystal's structure and ground state.", "Its volume ends 8% smaller than in the measured structure from which it began. The calculation leaves out thermal and zero-point expansion.", "In our tests on crystals of molecules, so narrow a gap in r²SCAN+rVV10 was typically 25 to 40% narrower than HSE06's, which may itself be too narrow."], "on_the_method": {"known_error": "We have no test on crystals of molecules or on bands as narrow as its electrons' and holes', whose masses depend strongly on the functional, and whose real carriers often hop as small polarons."}}, "run_times": {"this_property": ["r²SCAN+rVV10 single point with band energies, 5 runs (52 atoms, 24 k-points): from 15 s (bands at 61 k-points) to 58 s (bands at 320 k-points) on 16 vCPUs, summing to 2.6 min.", "BoltzTraP2, band interpolation and Boltzmann transport (52 atoms, 4 bands, 322 irreducible k-points): 3 s on 4 vCPUs (AMD EPYC).", "Together these used 42 vCPU-minutes."]}}